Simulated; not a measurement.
{"compound": "Ti(C11H19NSi)Cl2", "formula": "C11H19Cl2NSiTi", "g_per_mol": 312.1, "ligands_with_charges_guessed_from_their_bond_lengths": {"C11H19NSi": "CC(C)(C)[N-][Si](C)(C)c1ccc[cH-]1, bound by 5 C and 1 N", "Cl": "[Cl-], bound by 1 Cl"}, "crystal": "The start is a measured structure (at 150 K, Erben et al., 2005, doi:10.1107/S1600536804031332; COD 2204986). Some of its sites were disordered, and only one of each was kept. As it's used here, it's in P-1 and is made of molecules, with 2 C11H19Cl2NSiTi in a primitive cell.", "method": "Plane-wave PAW DFT in VASP 6.6.1, at 520 eV, without spin–orbit coupling. rev-vdW-DF2 relaxed the crystal, with its cell and in its starting symmetry unless a mode at Γ proved clearly unstable, and the free molecule. r²SCAN-D4, r²SCAN+rVV10 and, in all but the dearest crystals, PBE0-D4 are single points on those structures. The compound is taken to stay this crystal and to evaporate whole: melting, other crystal forms, the loss of a ligand and decomposition weren't calculated, so a value doesn't show that it can be sublimed. Each molecule is in a cube that keeps it over 9 Å from its images, with a dipole correction. The crystal's k-mesh is 2×2×2 for its energies, in a primitive cell of 8.3×8.3×12.7 Å. PBE0's exact exchange is cut off at 7 Å in both phases. No larger or smaller molecule was tried in the vapour. Its vibrations weren't calculated, so it has no vapour pressure, and the crystal's stability is untested.", "known_errors": ["In a check against measurements, rev-vdW-DF2 met our marks for enthalpies and temperatures, but missed our mark for changes between like compounds. They're mostly halides, carbonyls, cyclopentadienyls and β-diketonates, with no amide or alkoxide. Some vibrations, single points and gases' shapes were redone after its first scores.", "On 69 measured crystals the enthalpy's mean error was 13% in rev-vdW-DF2, 13% in r²SCAN-D4, 19% in r²SCAN+rVV10 and 11% in PBE0-D4, with biases of +8%, +3%, +17% and +3%. Part of that is the measurements', as two of one compound differ by 13% on average, in the 39 that have several. In rev-vdW-DF2 the change between 92 like pairs was off by 14 kJ/mol (81% of its mean size), with the right sign in 40 of the 53 changes of 10 kJ/mol or more.", "On 29, the kelvins at which a measured pressure is reached were off by 8%, 12%, 8% and 12%, in that order of methods, and the pressures by a mean 1.0, 1.6, 1.0 and 1.7 powers of ten. For the 16 metal-organics, hypothetical packings included, log10 of the calculated pressure over the measured one averaged +1.2, +1.9, +0.1 and +2.4, and 9 M(acac)3's entropies of sublimation were 12 to 20% too high, which r²SCAN+rVV10's high enthalpies offset.", "Hypothetical packings were off by 24% in 25 enthalpies and 15% in 6 temperatures, in rev-vdW-DF2. The worst temperature, ZrBr4's, was off by -44%.", "A second DFT program, our DFT code, repeated 44 early crystals' static energies on the same structures. It differed by a mean 1.5% in r²SCAN+rVV10, but was always lower in rev-vdW-DF2: by 4 to 7% for compounds with carbon, and by up to 18% for halides.", "In small crystals, 680 eV (six tested) or finer grids (five) moved the static energies by 0.6% at most. Another 3 Å on the least vacuum and the mesh's least repeat (eleven) moved them by up to 0.3%, or 2% in SbI3. A larger cell for the vibrations moved six crystals' entropies by up to 1.6%, and their lowest optical modes by up to 7%, but in 39 whose first cell had forces of over 0.04 eV/Å it moved the entropy by up to 6%, and in 17 of those a low mode by 10 to 58%. ", "For a random 30 early molecules of over 35 atoms, a longer search of the gas's shapes, from another seed, gained at most 0.6 kJ/mol (0.3% of the static energy). "], "spin": {"net_unpaired_electrons": "0", "about": "No other spin of the crystal's own molecule was calculated."}, "sublimation": [{"change": "Ti(C11H19NSi)Cl2, crystal → Ti(C11H19NSi)Cl2, gas", "static_energy_kJ_per_mol": {"rev-vdW-DF2": 109.1, "r²SCAN-D4": 93.5, "r²SCAN+rVV10": 107.6, "PBE0-D4": 96.9, "range": "15.6 kJ/mol, 15% of their mean size"}, "enthalpy_at_298_K_kJ_per_mol_guessed_as_2RT_less": {"rev-vdW-DF2": 104.1, "r²SCAN-D4": 88.5, "r²SCAN+rVV10": 102.6, "PBE0-D4": 91.9, "range": "15.6 kJ/mol, 16% of their mean size"}}], "parts_of_the_first_static_energy_kJ_per_mol": {"parting_the_rigid_molecules_in_rev-vdW-DF2": 112.5, "their_relaxing_in_the_gas_in_rev-vdW-DF2": -3.4, "the_D4_term_of_r²SCAN-D4": 58.8, "the_D4_term_of_PBE0-D4": 95.3}, "in_rev-vdW-DF2": {"mean_bonds_Å": {"measured": {"Ti–Cl": 2.272, "Ti–N": 1.909, "Ti–C": 2.349}, "relaxed_crystal": {"Ti–Cl": 2.277, "Ti–N": 1.92, "Ti–C": 2.363}, "gas": {"Ti–Cl": 2.255, "Ti–N": 1.927, "Ti–C": 2.372}}, "crystal": {"density_g_per_cm3": 1.401, "short_contacts_between_molecules_Å": {"Cl···H": 2.71, "C···C": 3.36, "H···H": 2.23}, "space_group": "P-1", "hall_symbol": "-P 1", "cell_Å_and_degrees": [8.29, 8.298, 12.747, 89.387, 73.829, 62.513], "fractional_sites": "Ti 0.6523 0.3670 0.1783; Cl 0.3379 0.5707 0.2579; Cl 0.6486 0.1419 0.0795; Si 0.9665 0.2777 0.2703; N 0.7613 0.2495 0.2905; C 0.4955 0.1824 0.3823; C 0.7158 0.1802 0.4820; C 0.8364 0.9336 0.3236; C 0.7023 0.1378 0.3686; C 0.9574 0.4194 0.3869; C 0.2000 0.0615 0.2225; C 0.7911 0.4507 0.0076; C 0.6759 0.6138 0.0841; C 0.9362 0.3273 0.0506; C 0.7501 0.5904 0.1742; C 0.9133 0.4123 0.1547; H 0.4783 0.1508 0.3037; H 0.3958 0.3280 0.4140; H 0.4552 0.0991 0.4411; H 0.6273 0.3276 0.5137; H 0.8643 0.1394 0.4785; H 0.6654 0.1038 0.5420; H 0.7928 0.8478 0.3788; H 0.9851 0.8942 0.3177; H 0.8319 0.9027 0.2409; H 0.8167 0.5425 0.4187; H 0.9871 0.3433 0.4565; H 0.0663 0.4645 0.3568; H 0.2336 0.9814 0.2902; H 0.3149 0.0975 0.1869; H 0.2018 0.9724 0.1582; H 0.7690 0.4240 0.9306; H 0.5502 0.7334 0.0760; H 0.0417 0.1868 0.0133; H 0.6858 0.6882 0.2492"}, "gas": {"Ti(C11H19NSi)Cl2": {"search": "The learned potential OrbMol-v2 relaxed 16 shaken starts, with any groups turned, and no other isomer tried. DFT relaxed the shape that it has in the crystal's start, and the potential's lowest. They ended within 0.3 kJ/mol.", "ligand_atoms_at_bonding_distance": "Ti has 5 C and 2 Cl and 1 N", "dipole_D": 3.77, "structure_Å": "Ti 0.128 -0.015 0.934; Cl -0.007 -2.034 1.931; Cl -1.358 1.296 2.008; Si 0.799 0.273 -1.904; N -0.541 -0.190 -0.864; C -2.645 -1.385 -0.253; C -1.877 -1.301 -2.622; C -2.707 0.791 -1.500; C -1.929 -0.521 -1.299; C 1.551 -1.123 -2.905; C 0.486 1.770 -2.988; C 1.878 1.434 1.767; C 2.402 0.117 1.758; C 1.551 1.782 0.433; C 2.399 -0.342 0.417; C 1.869 0.683 -0.429; H -2.729 -0.865 0.713; H -2.111 -2.332 -0.091; H -3.665 -1.613 -0.600; H -1.295 -2.229 -2.507; H -1.427 -0.700 -3.429; H -2.896 -1.570 -2.940; H -3.743 0.573 -1.808; H -2.242 1.412 -2.280; H -2.736 1.367 -0.564; H 1.659 -2.037 -2.300; H 0.949 -1.374 -3.790; H 2.553 -0.823 -3.253; H -0.220 1.551 -3.804; H 1.435 2.094 -3.448; H 0.082 2.615 -2.410; H 1.711 2.050 2.648; H 2.705 -0.457 2.631; H 1.053 2.701 0.127; H 2.668 -1.348 0.098"}}}, "run_times": ["r²SCAN single point on a molecule, to choose its spin, in VASP (35 atoms): 81 s on 16 vCPUs (AMD EPYC).", "rev-vdW-DF2 relaxation of a crystal and its cell in VASP (70 atoms): 1,116 s on 16 vCPUs (AMD EPYC).", "single points on a crystal, up to r²SCAN+rVV10, in VASP (70 atoms): 371 s on 16 vCPUs (AMD EPYC).", "single points on a crystal, up to PBE0, in VASP (70 atoms): 3,884 s on 16 vCPUs (Intel Xeon).", "rev-vdW-DF2 single point on a molecule in its crystal's shape, in VASP (35 atoms): 102 s on 16 vCPUs (AMD EPYC).", "a search of a molecule's shapes, with the learned potential OrbMol-v2 (35 atoms): 78 s on 8 vCPUs (AMD EPYC).", "rev-vdW-DF2 relaxation of a molecule in VASP, 2 runs (35 atoms): 402 to 881 s each on 16 vCPUs (AMD EPYC, Intel Xeon).", "single points on a molecule, up to r²SCAN+rVV10, in VASP (35 atoms): 292 s on 16 vCPUs (Intel Xeon).", "single points on a molecule, up to PBE0, in VASP (35 atoms): 164 s on 16 vCPUs (AMD EPYC)."]}